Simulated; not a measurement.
{"material": "amorphous InGaZnO₄", "defect": "interstitial B", "method": "These results are calculated by density functional theory, in the hybrid HSE06 unless a key names another functional. The film is modelled by 6 periodic cells, with no surface, which were chosen from 8 for a low energy and a wide gap. First the learned potential PET-MAD-S 1.6 quenched them from the melt at about 60 K/ps, with springs to keep hot anions from pairing. r²SCAN then aged each by keeping whichever of over 100 local disturbances lowered it, and r²SCAN+rVV10 relaxed it to zero stress. Plain r²SCAN then relaxed its atoms once more. Each site is a random hollow of a cell. The film only relaxes about the defect, and isn't melted or annealed with it, so an impurity that was there during growth may be bonded otherwise. The search can move the defect by a bond or more, and to another place at each charge. Our plane-wave PAW DFT code relaxed each charge at fixed volume and spin, first in r²SCAN (500 eV) from distorted starts and from the neighbouring charges' structures, and then in HSE06 (450 eV) from the best of those, at the k-point (¼, ¼, ¼), with Γ too for the band edges. Spin–orbit coupling and zero-point motion are left out. Charged cells have Kumagai and Oba's correction, and vertical levels that of Gake et al., both in our own code, with the film's dielectric constants from perturbation theory in r²SCAN, at Γ in one to three of its cells.", "known_error": "In our tests, mostly on vacancies, H and main-group guests in oxides and nitrides, a site's thermodynamic level in HSE06 moved by 0.05 eV in VASP at the same structures (root mean square), by 0.2 in a cell four times as large, and by 0.2 with 60% more starts, which moved a mean of six sites by 0.1. Most hardly moved, and a few by 1 eV or more. Those starts moved HSE06's vertical levels by 0.4 eV, and formation energies in both HSE06 and r²SCAN by 0.2, apart from two sites in Si₃N₄. Where we compared them, HSE06's gaps of such cells lay from about 1.5 eV under measured ones (SiO₂ and AlN) to about 1 over (Nb₂O₅), so whether a level near an edge is in a real film's gap isn't settled.", "check_against_measurements": "In HSE06, eleven vertical levels in amorphous oxides were 0.9 eV from measured absorption, photoemission and detrapping energies (root mean square), which misses our bar of 0.6, though an absorption also has the attraction that these leave out. The error in a change was 1.2 eV, against 2.1 for predicting none. HSE06's thermodynamic levels in two silicate glasses failed against redox potentials in melts: under 80% of pairs were in order, and changes were worse than predicting none. A melt compensates each charge and these cells don't, and the errors follow the defect's charge, by about 1 eV for each unit.", "definitions": "A level is the Fermi level at which two relaxed charges are equal in energy, whatever barrier lies between them. A vertical level keeps the atoms of its first charge, and has no attraction between electron and hole. Each method's edges are its own highest filled and lowest empty levels of the same cell with nothing added. They can be tail states, and they and the film's own traps can lie on the miscoordinated atoms that a fast quench leaves. U is the level at which a charge gains an electron less that at which it loses one. It is given only at sites where every carrier is on or beside the defect, and the spin on the B changes in both steps with no bond between anions made or broken, so its mean needn't be the difference of the mean levels. A carrier counts as spread if under about half of it lies in a sphere of 15 atoms' volume. So small a cell can't hold a shallow, hydrogen-like state. A state with no unpaired electron is spin-restricted. Each method has its own state of each charge, which is the lowest that it found, except that one with a spread carrier has to be 0.7 eV lower to count, and one with a carrier trapped elsewhere 0.5 eV. Charges that weren't tried can be lower, as the film itself can trap further carriers. A bond is any contact within 0.45 Å of the covalent radii's sum that no third atom bridges at over 80°. Formation energies have the Fermi level at the method's own valence edge, and exchange atoms with α-rhombohedral B. They leave out what the glass itself gained, where undoing the defect shows a gain. If the B held all the change, its formal valence would be the charge. An atom's spin or share is that in its Voronoi cell.", "charges_tried": ["+3", "+2", "+1"], "site": "4 of 6", "place_angstrom": [0.1, 4.85, 1.71], "the_host_cells_atoms_by_number_of_bonds_in_r2scan": {"Ga": {"4": 9, "5": 5, "6": 1}, "In": {"5": 5, "6": 10}, "O": {"3": 24, "4": 36}, "Zn": {"4": 11, "5": 4}}, "structure_before_relaxing_made_from_the_r2scan_host": {"lattice_angstrom": [[10.903, -0.011, -0.027], [-0.012, 10.698, -0.102], [-0.027, -0.1, 10.955]], "positions_angstrom": {"Ga1": [5.69, 5.49, 4.15], "Ga2": [9.83, 1.01, 4.79], "Ga3": [9.52, 4.23, 11.1], "Ga4": [4.11, -0.54, 3.29], "Ga5": [3.78, 9.61, 0.17], "Ga6": [2.34, 6.7, 9.95], "Ga7": [9.78, 8.36, 5.24], "Ga8": [8.16, 7.44, -0.08], "Ga9": [10.02, 4.22, 5.88], "Ga10": [1.46, 1.82, 6.13], "Ga11": [1.55, 4.39, 7.52], "Ga12": [-0.01, 6.71, 0.47], "Ga13": [7.14, 2.9, 5.71], "Ga14": [5.01, 8.21, 5.47], "Ga15": [5.27, 1.11, 8.09], "In16": [8.59, 1.51, 8.51], "In17": [2.72, 9.09, 8.07], "In18": [6.26, 4.55, 12.26], "In19": [7.21, 10.22, 10.59], "In20": [3.75, 6.66, 1.92], "In21": [1.58, 0.93, 1.96], "In22": [7.14, 10.53, 5.3], "In23": [9.68, 1.56, 0.81], "In24": [7.26, 4.57, 8.95], "In25": [11.16, 9.44, 10.3], "In26": [0.88, 8.36, 2.6], "In27": [9.12, 5.59, 3.28], "In28": [4.13, 5.8, 7.1], "In29": [4.2, 4.17, -1.23], "In30": [3.87, 2.98, 3.33], "O31": [9.85, 7.59, 10.16], "O32": [3.21, 2.49, 10.66], "O33": [10.76, 5.06, 7.33], "O34": [8.02, 0.63, 1.49], "O35": [9.54, 3.87, 1.92], "O36": [7.96, 1.67, 4.49], "O37": [6.08, 3.6, 10.45], "O38": [9.01, 0.54, 6.68], "O39": [3.69, 0.23, 8.37], "O40": [5.23, 7.38, 3.78], "O41": [9.3, 10.7, 9.89], "O42": [10.69, 9.85, 1.39], "O43": [1.63, 2.57, 7.81], "O44": [3.7, 7.79, 6.78], "O45": [4.45, 4.93, 2.85], "O46": [3.91, 9.66, 4.97], "O47": [2.21, 10.51, 0.02], "O48": [7.72, 8.63, 1.25], "O49": [5.56, 3.63, 4.93], "O50": [2.52, 4.99, 6.0], "O51": [9.61, 8.48, 7.1], "O52": [2.04, 9.99, 3.12], "O53": [8.32, 4.37, 5.25], "O54": [5.74, 2.71, 2.07], "O55": [2.07, 6.73, 3.03], "O56": [0.3, 5.04, -0.19], "O57": [-0.04, 4.95, 4.36], "O58": [3.71, 8.11, 9.82], "O59": [3.05, 5.4, 11.16], "O60": [10.59, 1.43, 3.07], "O61": [8.25, 6.23, 7.98], "O62": [0.65, 8.06, 4.85], "O63": [8.11, 5.48, 10.88], "O64": [6.79, 0.59, 8.94], "O65": [1.24, 7.59, 8.7], "O66": [5.65, 6.68, 0.85], "O67": [0.68, 2.01, 0.3], "O68": [3.73, 1.06, 2.41], "O69": [1.96, 3.17, 2.44], "O70": [5.79, 6.15, 5.9], "O71": [6.55, 8.85, 6.33], "O72": [7.79, 3.18, 7.49], "O73": [5.41, 5.67, 8.77], "O74": [10.7, 2.55, 5.58], "O75": [2.7, 5.26, 8.66], "O76": [1.02, 10.36, 8.58], "O77": [4.71, 2.93, 8.02], "O78": [8.9, 2.84, 10.13], "O79": [7.13, 5.43, 2.98], "O80": [0.73, 0.15, 5.84], "O81": [7.06, 8.27, 9.62], "O82": [9.15, 9.87, 4.26], "O83": [2.93, 2.13, 5.09], "O84": [6.08, 10.27, 3.39], "O85": [8.66, 7.05, 4.75], "O86": [10.09, 7.01, 2.05], "O87": [5.94, 1.32, 6.31], "O88": [4.17, 8.82, 1.79], "O89": [1.47, 7.77, 0.44], "O90": [5.23, 10.69, 0.02], "Zn91": [7.69, 8.19, 7.76], "Zn92": [10.29, 6.86, 8.16], "Zn93": [1.55, 6.1, 4.72], "Zn94": [0.2, 3.35, 3.21], "Zn95": [1.78, 3.77, 0.58], "Zn96": [10.51, 10.23, 7.29], "Zn97": [5.43, 7.18, 9.97], "Zn98": [4.33, 2.7, 6.2], "Zn99": [8.96, 9.74, 2.29], "Zn100": [1.98, 9.57, 5.04], "Zn101": [7.74, 6.07, 6.13], "Zn102": [6.83, 1.35, 2.84], "Zn103": [2.18, 1.23, 9.48], "Zn104": [4.72, 1.74, 0.7], "Zn105": [6.16, 8.3, 2.34], "B106": [0.1, 4.85, 1.71]}}, "gap_in_hse06_ev": 2.78, "gap_in_r2scan_ev": 1.63, "levels": [{"charges": "+3/+2", "above_valence_edge_in_hse06_ev": null, "below_conduction_edge_in_hse06_ev": null, "notes_on_hse06": ["Here there is no value, as a carrier is spread over the cell at charge +2."]}, {"charges": "+2/+1", "above_valence_edge_in_hse06_ev": null, "below_conduction_edge_in_hse06_ev": null, "notes_on_hse06": ["Here there is no value, as a carrier is spread over the cell at charge +2."]}, {"charges": "+3/+1", "above_valence_edge_in_hse06_ev": 2.88, "below_conduction_edge_in_hse06_ev": -0.09, "above_valence_edge_in_r2scan_ev": 1.93, "notes_on_hse06": ["Here it lies above the conduction edge, so charge +1 is at best metastable."]}], "states_in_hse06": [{"charge": "+3", "unpaired_electrons": 0, "lowest_of_the_charges_tried_at_fermi_levels": "throughout the gap", "formation_energy_in_r2scan_ev": -6.07, "correction_included_in_hse06_ev": 0.8, "bonds_of_the_added_B": "O at 1.37, O at 1.38, O at 1.40 Å", "other_minima": [{"uncorrected_energy_over_this_in_hse06_ev": 0.47, "unpaired_electrons": 0}], "unpaired_electrons_tried_in_either_method": [0], "starts": {"HSE06": 2, "r²SCAN": 8}, "largest_force_ev_per_angstrom": 0.037, "relaxed_positions_of_atoms_that_moved_over_0.15_angstrom": {"Ga1": [5.73, 5.3, 4.32], "Ga2": [9.72, 1.11, 4.76], "Ga3": [8.31, 3.79, 10.68], "Ga4": [4.44, -0.59, 3.08], "Ga5": [3.64, 9.54, 0.25], "Ga6": [2.42, 6.79, 10.06], "Ga7": [9.82, 8.42, 5.06], "Ga9": [9.85, 4.08, 6.09], "Ga10": [1.45, 1.68, 6.48], "Ga11": [1.44, 4.46, 7.7], "Ga12": [-0.42, 6.25, 0.36], "Ga13": [7.1, 2.86, 5.51], "Ga14": [4.94, 8.44, 5.36], "Ga15": [5.02, 1.34, 7.92], "In16": [7.97, 1.43, 8.1], "In17": [2.58, 9.39, 7.79], "In18": [6.03, 4.49, 12.39], "In19": [6.89, 10.29, 10.45], "In20": [3.95, 6.7, 2.18], "In21": [1.33, 0.82, 2.0], "In22": [7.22, 10.49, 5.12], "In23": [9.78, 0.97, -0.3], "In24": [6.85, 4.88, 8.03], "In25": [11.41, 9.09, 10.26], "In26": [0.93, 7.87, 2.56], "In27": [9.2, 5.39, 3.43], "In28": [3.97, 6.16, 7.27], "In30": [3.97, 2.75, 3.38], "O31": [9.89, 7.56, 9.98], "O34": [8.11, 0.63, 1.05], "O35": [9.38, 3.58, 1.28], "O36": [7.94, 1.7, 4.29], "O37": [6.47, 3.95, 10.4], "O38": [8.95, 0.47, 6.46], "O39": [3.46, 0.47, 8.27], "O40": [5.39, 7.26, 3.97], "O41": [8.54, 10.32, 9.04], "O42": [10.55, 10.18, 0.89], "O43": [1.73, 2.69, 7.99], "O44": [3.71, 8.05, 6.69], "O45": [4.51, 4.82, 2.95], "O46": [3.87, 9.75, 4.7], "O48": [7.98, 8.43, 1.37], "O49": [5.43, 3.43, 4.89], "O50": [2.56, 5.03, 6.22], "O51": [9.64, 8.51, 6.92], "O52": [1.38, 9.77, 2.98], "O53": [8.34, 4.34, 5.08], "O54": [5.68, 2.59, 1.94], "O55": [2.2, 6.4, 3.14], "O56": [0.42, 4.58, 0.28], "O57": [-0.01, 4.77, 4.59], "O59": [3.37, 5.5, 11.25], "O60": [10.9, 1.53, 3.45], "O61": [8.07, 6.52, 7.75], "O62": [0.65, 7.91, 4.84], "O63": [8.63, 5.61, 10.8], "O64": [6.23, 1.1, 9.24], "O65": [1.4, 7.98, 8.71], "O66": [5.81, 6.66, 1.07], "O67": [0.36, 2.25, 0.56], "O68": [3.55, 0.9, 2.48], "O69": [2.12, 3.1, 2.49], "O70": [5.8, 5.75, 6.16], "O71": [6.6, 8.79, 6.21], "O72": [7.84, 3.31, 7.22], "O73": [5.22, 5.81, 8.88], "O74": [10.66, 2.39, 5.96], "O75": [2.56, 5.39, 8.82], "O76": [0.34, 10.9, 9.08], "O77": [4.77, 3.23, 7.86], "O78": [9.01, 2.52, 9.61], "O80": [1.27, -0.17, 6.51], "O81": [6.92, 8.27, 9.7], "O82": [9.22, 9.94, 4.09], "O83": [2.61, 2.34, 5.18], "O84": [6.23, 10.35, 3.28], "O85": [8.57, 7.22, 4.43], "O86": [10.18, 6.65, 2.1], "O87": [6.23, 1.23, 6.46], "O88": [3.78, 8.74, 1.89], "O89": [1.22, 7.38, 0.41], "O90": [5.13, 10.54, 0.4], "Zn91": [7.84, 8.65, 7.95], "Zn92": [10.05, 6.88, 8.04], "Zn93": [1.48, 6.05, 4.87], "Zn94": [0.92, 3.17, 3.98], "Zn95": [2.26, 4.15, 0.95], "Zn96": [10.33, 10.28, 7.46], "Zn97": [5.4, 7.18, 10.26], "Zn98": [3.85, 3.4, 6.19], "Zn99": [9.05, 9.87, 2.09], "Zn100": [1.89, 9.6, 4.78], "Zn101": [7.47, 6.89, 5.93], "Zn102": [7.04, 1.32, 2.51], "Zn103": [2.04, 1.36, 9.58], "Zn104": [4.48, 1.61, 0.71], "Zn105": [6.95, 7.48, 2.67], "B106": [-0.26, 3.45, 0.76]}}, {"charge": "+2", "unpaired_electrons": 1, "carriers": "some spread over the cell", "bonds_of_the_added_B": "O at 1.37, O at 1.38, O at 1.40 Å", "atoms_with_most_spin": [{"atom": "In24", "spin": 0.05, "from_the_added_atom_angstrom": 5.4, "bonds": "O at 2.05, O at 2.06, O at 2.07, O at 2.35 Å"}], "other_minima": [{"uncorrected_energy_over_this_in_hse06_ev": 0.38, "unpaired_electrons": 1}, {"uncorrected_energy_over_this_in_hse06_ev": 0.47, "unpaired_electrons": 1}, {"uncorrected_energy_over_this_in_hse06_ev": 0.81, "unpaired_electrons": 1, "carriers": "on or beside the defect"}], "unpaired_electrons_tried_in_either_method": [1], "starts": {"HSE06": 7, "r²SCAN": 16}, "largest_force_ev_per_angstrom": 0.027, "relaxed_positions_of_atoms_that_moved_over_0.15_angstrom": {"Ga1": [5.75, 5.3, 4.32], "Ga2": [9.73, 1.12, 4.76], "Ga3": [8.32, 3.78, 10.68], "Ga4": [4.45, -0.58, 3.08], "Ga5": [3.65, 9.53, 0.25], "Ga7": [9.83, 8.43, 5.06], "Ga9": [9.83, 4.07, 6.12], "Ga10": [1.46, 1.68, 6.48], "Ga11": [1.44, 4.45, 7.7], "Ga12": [-0.41, 6.25, 0.37], "Ga13": [7.11, 2.86, 5.51], "Ga14": [4.95, 8.43, 5.37], "Ga15": [5.03, 1.33, 7.92], "In16": [7.98, 1.43, 8.1], "In17": [2.58, 9.36, 7.79], "In18": [6.04, 4.49, 12.39], "In19": [6.9, 10.29, 10.45], "In20": [3.95, 6.7, 2.18], "In21": [1.34, 0.82, 2.01], "In22": [7.22, 10.48, 5.12], "In23": [9.79, 0.97, -0.3], "In24": [6.91, 4.9, 8.07], "In25": [11.42, 9.09, 10.27], "In26": [0.94, 7.88, 2.57], "In27": [9.21, 5.4, 3.44], "In28": [4.0, 6.14, 7.26], "In30": [3.98, 2.75, 3.38], "O31": [9.89, 7.56, 9.99], "O33": [10.66, 5.09, 7.45], "O34": [8.11, 0.64, 1.05], "O35": [9.4, 3.57, 1.28], "O36": [7.94, 1.7, 4.29], "O37": [6.49, 3.94, 10.39], "O38": [8.96, 0.47, 6.46], "O39": [3.47, 0.45, 8.29], "O40": [5.4, 7.26, 3.97], "O41": [8.55, 10.32, 9.04], "O42": [10.56, 10.18, 0.9], "O43": [1.72, 2.68, 8.0], "O44": [3.7, 8.03, 6.67], "O45": [4.53, 4.83, 2.95], "O46": [3.89, 9.76, 4.7], "O48": [7.98, 8.44, 1.38], "O49": [5.44, 3.43, 4.89], "O50": [2.56, 5.02, 6.22], "O51": [9.67, 8.52, 6.92], "O52": [1.39, 9.78, 3.0], "O53": [8.34, 4.34, 5.07], "O54": [5.69, 2.59, 1.95], "O55": [2.21, 6.41, 3.16], "O56": [0.42, 4.58, 0.29], "O57": [0.0, 4.77, 4.61], "O59": [3.37, 5.5, 11.26], "O60": [10.9, 1.55, 3.45], "O61": [8.11, 6.54, 7.76], "O62": [0.67, 7.91, 4.85], "O63": [8.63, 5.61, 10.82], "O64": [6.25, 1.1, 9.24], "O65": [1.37, 7.94, 8.7], "O66": [5.81, 6.67, 1.07], "O67": [0.38, 2.25, 0.56], "O68": [3.55, 0.9, 2.48], "O69": [2.13, 3.12, 2.5], "O70": [5.84, 5.74, 6.16], "O72": [7.89, 3.32, 7.21], "O73": [5.24, 5.81, 8.88], "O74": [10.67, 2.39, 5.96], "O75": [2.58, 5.37, 8.82], "O76": [0.35, 10.89, 9.09], "O77": [4.76, 3.21, 7.86], "O78": [9.03, 2.52, 9.61], "O80": [1.28, -0.18, 6.51], "O81": [6.92, 8.27, 9.71], "O82": [9.23, 9.94, 4.08], "O83": [2.62, 2.33, 5.17], "O84": [6.24, 10.35, 3.28], "O85": [8.58, 7.23, 4.43], "O86": [10.19, 6.65, 2.1], "O87": [6.24, 1.23, 6.47], "O88": [3.78, 8.74, 1.9], "O89": [1.23, 7.38, 0.42], "O90": [5.13, 10.54, 0.4], "Zn91": [7.86, 8.64, 7.96], "Zn92": [10.11, 6.91, 8.04], "Zn93": [1.48, 6.05, 4.88], "Zn94": [0.92, 3.18, 3.99], "Zn95": [2.28, 4.13, 0.93], "Zn96": [10.34, 10.29, 7.46], "Zn97": [5.4, 7.18, 10.25], "Zn98": [3.86, 3.4, 6.19], "Zn99": [9.05, 9.87, 2.09], "Zn100": [1.91, 9.59, 4.79], "Zn101": [7.49, 6.89, 5.94], "Zn102": [7.06, 1.32, 2.51], "Zn103": [2.06, 1.35, 9.58], "Zn104": [4.49, 1.61, 0.71], "Zn105": [6.95, 7.49, 2.66], "B106": [-0.24, 3.45, 0.77]}}, {"charge": "+1", "unpaired_electrons": 0, "carriers": "on or beside the defect", "formation_energy_in_r2scan_ev": -2.22, "correction_included_in_hse06_ev": 0.13, "bonds_of_the_added_B": "O at 1.37, O at 1.38, O at 1.38 Å", "shortest_new_or_shortened_unbridged_contacts_between_the_films_cations": ["Ga3–Ga12 at 2.40 Å"], "other_minima": [{"uncorrected_energy_over_this_in_hse06_ev": 0.14, "unpaired_electrons": 0}, {"uncorrected_energy_over_this_in_hse06_ev": 0.4, "unpaired_electrons": 0, "carriers": "some spread over the cell"}], "unpaired_electrons_tried_in_either_method": [0, 2], "starts": {"HSE06": 3, "r²SCAN": 27}, "largest_force_ev_per_angstrom": 0.019, "relaxed_positions_of_atoms_that_moved_over_0.15_angstrom": {"Ga2": [9.69, 1.07, 4.93], "Ga3": [9.47, 4.39, 10.56], "Ga4": [4.38, -0.64, 3.33], "Ga5": [3.81, 9.77, 0.32], "Ga6": [2.43, 6.93, 10.01], "Ga9": [9.95, 4.09, 6.03], "Ga10": [1.35, 1.58, 6.81], "Ga11": [1.45, 4.45, 7.68], "Ga12": [-0.02, 6.25, 0.52], "Ga13": [6.98, 2.87, 5.62], "Ga15": [5.01, 1.4, 7.89], "In16": [8.1, 1.57, 8.3], "In17": [2.74, 9.3, 7.91], "In18": [6.38, 4.62, 12.15], "In20": [3.88, 6.71, 2.01], "In21": [1.52, 0.87, 2.22], "In23": [9.87, 1.21, -0.04], "In24": [7.02, 4.72, 8.79], "In25": [11.41, 9.2, 10.42], "In26": [0.89, 8.02, 2.72], "In27": [9.26, 5.42, 3.32], "In29": [4.03, 4.29, -1.31], "In30": [4.35, 2.72, 3.08], "O32": [3.33, 2.6, 10.78], "O34": [8.23, 0.68, 1.2], "O35": [9.49, 3.9, 1.61], "O37": [5.94, 3.7, 10.34], "O38": [8.87, 0.45, 6.64], "O39": [3.48, 0.47, 8.35], "O41": [8.75, 10.62, 9.34], "O42": [10.67, 10.25, 1.13], "O43": [1.58, 2.73, 8.24], "O45": [4.61, 4.83, 2.63], "O47": [2.23, 10.63, 0.17], "O48": [7.88, 8.66, 1.2], "O49": [5.4, 3.53, 4.79], "O50": [2.52, 4.91, 6.14], "O52": [1.73, 9.79, 3.15], "O54": [6.02, 2.63, 1.82], "O55": [2.3, 6.63, 3.26], "O56": [0.77, 4.71, 1.52], "O57": [0.03, 4.69, 4.54], "O58": [3.75, 8.33, 9.91], "O59": [3.23, 5.58, 11.16], "O60": [10.92, 1.47, 3.65], "O61": [8.11, 6.26, 7.86], "O62": [0.65, 7.94, 4.95], "O63": [7.9, 5.5, 10.69], "O64": [6.26, 1.1, 9.19], "O65": [1.35, 8.06, 8.83], "O66": [5.77, 6.79, 0.93], "O67": [0.37, 2.43, 0.96], "O68": [3.72, 0.84, 2.61], "O69": [2.34, 2.97, 2.74], "O70": [5.71, 6.0, 5.84], "O72": [7.51, 3.31, 7.39], "O73": [5.24, 5.83, 8.81], "O74": [10.57, 2.35, 6.18], "O75": [2.52, 5.52, 8.72], "O76": [0.38, 11.03, 9.29], "O77": [4.49, 3.23, 7.79], "O78": [9.04, 2.8, 9.8], "O79": [7.25, 5.3, 2.97], "O80": [1.21, -0.28, 6.77], "O83": [2.43, 2.1, 5.43], "O84": [6.28, 10.19, 3.31], "O89": [1.37, 7.54, 0.53], "O90": [5.31, 10.74, 0.29], "Zn92": [10.08, 6.87, 8.21], "Zn93": [1.47, 6.05, 4.86], "Zn94": [1.11, 3.02, 4.22], "Zn95": [2.49, 3.98, 1.11], "Zn96": [10.22, 10.23, 7.76], "Zn97": [5.39, 7.29, 10.09], "Zn98": [3.81, 3.22, 5.99], "Zn99": [9.11, 9.87, 2.21], "Zn102": [7.13, 1.3, 2.62], "Zn103": [2.16, 1.33, 9.75], "Zn104": [5.31, 1.96, 0.04], "Zn105": [6.38, 8.22, 2.32], "B106": [-0.08, 3.63, 1.47]}}]}